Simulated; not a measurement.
{"formula": "C5H10Cl2CuN4", "space_group": "P-1", "property": "electric field gradients and quadrupole couplings", "method": {"name": "r²SCAN+rVV10", "program": "dft", "known_error": "In our tests on 74 crystals, none a known magnet or with a U, 83 quadrupole couplings lay typically 10% from the measured ones, but small ones can be far off, and in four salts with nearly degenerate d orbitals Fe's Mössbauer splittings were mostly 1.6 to 3 times too large."}, "notes": ["The gradients are for atoms at rest. Vzz is the tensor's principal value of largest size. A coupling is the size of eQVzz/h, for the isotope's tabulated quadrupole moment Q (Stone, IAEA, INDC(NDS)-0833, 2021). A site's number counts its element's sites in the structure's order.", "The gradients are those of the magnetic state, whose order, uneven filling of the orbitals or slight distortion can give a site a gradient or an asymmetry that the structure's symmetry forbids. Where it makes a site's atoms differ, the largest is given. An NQR line leaves out the hyperfine field of that order, which would split it.", "Our tests had no ²H, and no ¹⁴N in a molecule. Where water or a CH₃, NH₃ or NH₄ group turns, a measured coupling is an average, and can be far smaller.", "The remaining notes are on the crystal's structure and ground state.", "r²SCAN binds monovalent Cu in halides too weakly against divalent Cu and the metal, by 0.3 to 0.5 eV for each Cu atom in our tests against measurement. So it makes the real CuCl, CuBr and CuI unstable, and halides with less Cu too stable.", "Without a U, the gap in r²SCAN+rVV10 of a compound with moments on an open d shell can be several times too narrow.", "r²SCAN+rVV10 can choose the wrong magnetic order, or give one to a crystal that really has none."], "caution": "Some of these results are doubtful; see the notes after them.", "structure": {"cell": {"a": 5.977, "b": 9.313, "c": 9.487, "alpha": 107.23, "beta": 106.52, "gamma": 97.24}, "sites": [["Cu", "2i", 0.226, 0.4094, 0.4933], ["C", "2i", 0.0781, 0.7237, 0.0279], ["C", "2i", 0.0588, 0.1897, 0.8755], ["C", "2i", 0.1333, 0.2767, 0.7768], ["C", "2i", 0.2754, 0.154, 0.9782], ["C", "2i", 0.415, 0.1224, 0.3925], ["N", "2i", 0.0347, 0.0863, 0.2844], ["N", "2i", 0.1086, 0.9605, 0.2363], ["N", "2i", 0.2292, 0.1914, 0.3844], ["N", "2i", 0.3432, 0.9759, 0.3], ["H", "2i", -0.0222, 0.2995, 0.7002], ["H", "2i", 0.044, 0.3835, 0.0577], ["H", "2i", 0.1401, 0.7902, 0.9633], ["H", "2i", 0.2312, 0.6967, 0.1015], ["H", "2i", 0.2299, 0.2124, 0.7076], ["H", "2i", 0.2211, 0.0827, 0.0409], ["H", "2i", 0.2534, 0.3879, 0.8546], ["H", "2i", 0.3765, 0.0948, 0.9095], ["H", "2i", 0.3913, 0.2631, 0.0646], ["H", "2i", 0.4028, 0.8194, 0.5357], ["Cl", "2i", 0.1663, 0.6264, 0.655], ["Cl", "2i", 0.4009, 0.5465, 0.3312]], "relaxed_in": "r²SCAN+rVV10", "starting_structure": "a measured one from the Crystallography Open Database"}, "values": {"sites": {"Cu": {"Vzz_1e21_V_per_m2": -12.8, "asymmetry": 0.23, "Vzz_axis": "at 82° to its shortest bond (to N)", "isotope": "63Cu", "quadrupole_coupling_size_MHz": 68.0, "highest_NQR_line_MHz": 34.3}, "C1": {"Vzz_1e21_V_per_m2": 1.26, "asymmetry": 0.25}, "C2": {"Vzz_1e21_V_per_m2": 4.55, "asymmetry": 0.07}, "C3": {"Vzz_1e21_V_per_m2": 1.09, "asymmetry": 0.11}, "C4": {"Vzz_1e21_V_per_m2": 1.15, "asymmetry": 0.42}, "C5": {"Vzz_1e21_V_per_m2": -2.69, "asymmetry": 0.51}, "N1": {"Vzz_1e21_V_per_m2": -8.99, "asymmetry": 0.57, "isotope": "14N", "quadrupole_coupling_size_MHz": 4.45, "highest_NQR_line_MHz": 3.97}, "N2": {"Vzz_1e21_V_per_m2": 4.96, "asymmetry": 0.75, "isotope": "14N", "quadrupole_coupling_size_MHz": 2.45, "highest_NQR_line_MHz": 2.3}, "N3": {"Vzz_1e21_V_per_m2": -5.78, "asymmetry": 0.89, "isotope": "14N", "quadrupole_coupling_size_MHz": 2.86, "highest_NQR_line_MHz": 2.78}, "N4": {"Vzz_1e21_V_per_m2": -9.47, "asymmetry": 0.5, "isotope": "14N", "quadrupole_coupling_size_MHz": 4.68, "highest_NQR_line_MHz": 4.1}, "H1": {"Vzz_1e21_V_per_m2": 2.74, "asymmetry": 0.04, "isotope": "2H", "quadrupole_coupling_size_MHz": 0.189, "highest_NQR_line_MHz": 0.144}, "H2": {"Vzz_1e21_V_per_m2": 2.77, "asymmetry": 0.04, "isotope": "2H", "quadrupole_coupling_size_MHz": 0.191, "highest_NQR_line_MHz": 0.145}, "H3": {"Vzz_1e21_V_per_m2": 2.78, "asymmetry": 0.04, "isotope": "2H", "quadrupole_coupling_size_MHz": 0.192, "highest_NQR_line_MHz": 0.146}, "H4": {"Vzz_1e21_V_per_m2": 2.77, "asymmetry": 0.04, "isotope": "2H", "quadrupole_coupling_size_MHz": 0.191, "highest_NQR_line_MHz": 0.145}, "H5": {"Vzz_1e21_V_per_m2": 2.77, "asymmetry": 0.04, "isotope": "2H", "quadrupole_coupling_size_MHz": 0.191, "highest_NQR_line_MHz": 0.145}, "H6": {"Vzz_1e21_V_per_m2": 2.86, "asymmetry": 0.04, "isotope": "2H", "quadrupole_coupling_size_MHz": 0.197, "highest_NQR_line_MHz": 0.15}, "H7": {"Vzz_1e21_V_per_m2": 2.79, "asymmetry": 0.03, "isotope": "2H", "quadrupole_coupling_size_MHz": 0.193, "highest_NQR_line_MHz": 0.146}, "H8": {"Vzz_1e21_V_per_m2": 2.78, "asymmetry": 0.04, "isotope": "2H", "quadrupole_coupling_size_MHz": 0.192, "highest_NQR_line_MHz": 0.146}, "H9": {"Vzz_1e21_V_per_m2": 2.75, "asymmetry": 0.04, "isotope": "2H", "quadrupole_coupling_size_MHz": 0.19, "highest_NQR_line_MHz": 0.144}, "H10": {"Vzz_1e21_V_per_m2": 2.91, "asymmetry": 0.07, "isotope": "2H", "quadrupole_coupling_size_MHz": 0.201, "highest_NQR_line_MHz": 0.155}, "Cl1": {"Vzz_1e21_V_per_m2": -11.8, "asymmetry": 0.31, "isotope": "35Cl", "quadrupole_coupling_size_MHz": 23.4, "highest_NQR_line_MHz": 11.9}, "Cl2": {"Vzz_1e21_V_per_m2": 12.0, "asymmetry": 0.61, "isotope": "35Cl", "quadrupole_coupling_size_MHz": 23.7, "highest_NQR_line_MHz": 12.5}}}, "ground_state": {"method": "r²SCAN+rVV10", "program": "dft", "energy_above_hull_meV_per_atom": 276, "magnetic_order": "ferromagnetic", "kind_of_order_is_decided_in_this_method": false}, "notes_on_the_results": {"notes": ["By Löwdin's projections, Cu's d orbitals hold 9.40 electrons, and dxy + dx²−y² − (dxz + dyz)/2 − dz² is −0.53, with z along the axis of Vzz. These counts move charge from anions to cations, so they compare only between sites with like neighbours, and to about 0.03 electron. A positive imbalance makes Vzz more positive, but uneven p orbitals, which aren't counted, often outweigh it.", "Where the asymmetry is near 1, Vzz's sign and axis say little.", "The remaining notes are on the crystal's structure and ground state.", "Its volume ends 7% smaller than in the measured structure from which it began. The calculation leaves out thermal and zero-point expansion.", "The magnetic order is undecided, since the lowest states are too close to rank with confidence."]}, "run_times": {"this_property": ["r²SCAN+rVV10 single point with electric field gradients (44 atoms, 96 k-points, spin-polarised): 58 s on 16 vCPUs (AMD EPYC).", "r²SCAN+rVV10 single point (44 atoms, 96 k-points, spin-polarised): 76 s on 16 vCPUs (AMD EPYC).", "Together these used 36 vCPU-minutes."]}}